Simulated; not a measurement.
{"formula": "Ti4IrAl", "space_group": "C2/m", "property": "relaxed structure and formation energy", "method": {"name": "r²SCAN", "program": "dft", "known_error": "On alloys and other crystals with few anions or none in our tests, it missed measured formation enthalpies by 0.05 eV per atom and volumes by 1.5% on average. Its competing phases and elements may have used any of our builds. Put on one zero, their energies agreed within 0.13 meV per atom in nine of ten, but about one magnetic run in fifty ended in another state."}, "notes": ["A learned potential took the relaxation's first steps, and DFT finished it. No distortion of lower symmetry was looked for, except any that an order of spins or orbitals brings, so the crystal may be unstable against one.", "The values with spin–orbit coupling rest on a further run, with no atom moved. All the others leave it out.", "The hull is built from a list of measured and predicted phases of these elements, in the same method. Most of those were relaxed by a learned potential and then loosely by DFT, which in a few left the potential's cell as it was.", "In our tests the cohesive energies of 22 transition metals missed by 0.4 eV per atom on average, and a compound carries its elements' errors in proportion.", "The states at the Fermi level are averaged over about 0.1 eV.", "A label such as Ti1 counts that element's sites, in the structure's order.", "The formation energy is relative to ω-Ti (lower in r²SCAN than its usual form), fcc Ir and fcc Al.", "Our list of phases has no other structure of this formula, so none was compared."], "values": {"formation_energy_eV_per_atom": -0.524, "energy_above_hull_meV_per_atom": 59, "cohesive_energy_eV_per_atom": 5.43, "band_gap_eV": 0.0, "states_at_fermi_level_per_eV_per_atom": 0.64, "unenhanced_sommerfeld_coefficient_mJ_per_K2_per_mol_of_atoms": 1.52, "density_g_per_cm3": 7.16, "volume_Å3_per_atom": 15.88, "magnetic_order": "none", "formation_energy_with_spin_orbit_eV_per_atom": -0.523, "band_gap_with_spin_orbit_eV": 0.0, "states_at_fermi_level_with_spin_orbit_per_eV_per_atom": 0.65, "dimensions_of_bonding": 3, "is_polar": false, "nearest_neighbours_Å": {"Ti–Ir": 2.68, "Ti–Al": 2.75}, "neighbours": {"Ti1": "2 Ir at 2.72 Å, 2 Al at 2.76 Å and 9 Ti at 2.78 to 3.24 Å", "Ti2": "2 Ir at 2.68 Å, 2 Al at 2.75 Å and 9 Ti at 2.75 to 3.24 Å", "Ir": "8 Ti (4 at 2.68 and 4 at 2.72 Å), 2 Ir at 3.10 Å and 2 Al at 3.11 Å", "Al": "8 Ti (4 at 2.75 and 4 at 2.76 Å), 2 Al at 3.10 Å and 2 Ir at 3.11 Å"}, "lowest_mixture_of_other_formulas": [{"formula": "Ti3Ir", "space_group": "Pm-3n", "share_of_atoms": 0.386, "formation_energy_eV_per_atom": -0.614, "structure_is_from": "the Materials Project"}, {"formula": "Ti3Al", "space_group": "P6_3/mmc", "share_of_atoms": 0.351, "formation_energy_eV_per_atom": -0.296, "structure_is_from": "the Materials Project"}, {"formula": "Ti13Ir8Al9", "space_group": "R3m", "share_of_atoms": 0.263, "formation_energy_eV_per_atom": -0.921, "structure_is_by_analogy": true}], "energy_above_that_mixture_meV_per_atom": 59}, "structure": {"cell": {"a": 10.36, "b": 3.101, "c": 6.211, "beta": 107.32}, "sites": [["Ti", "4i", 0.3341, 0, 0.6738], ["Ti", "4i", 0.3386, 0, 0.1608], ["Ir", "2a", 0, 0, 0], ["Al", "2c", 0, 0, 0.5]], "relaxed_in": "r²SCAN", "before_relaxation": {"source": "a calculated one from the Alexandria database", "space_group": "C2/m", "cell": {"a": 10.412, "b": 3.107, "c": 6.219, "beta": 107.22}, "sites": [["Ti", "4i", 0.334, 0, 0.6728], ["Ti", "4i", 0.3381, 0, 0.1613], ["Ir", "2a", 0, 0, 0], ["Al", "2c", 0, 0, 0.5]]}}, "notes_on_the_results": {"notes": ["No lower state came from starting with parallel spins."]}, "run_times": {"relaxation_and_ground_state": ["The learned potential PET-MAD, first guess at the structure, which DFT may not use (6 atoms): 12 s on 4 vCPUs (AMD EPYC).", "r²SCAN single point, 5 runs (6 atoms): from 11 s (108 k-points, spin-polarised) to 22 s (972 k-points) on 4 vCPUs (AMD EPYC), summing to 80 s.", "r²SCAN relaxation (6 atoms, 432 k-points, 6 steps): 9 s on 16 vCPUs (AMD EPYC).", "r²SCAN single point with band energies (6 atoms, 540 k-points, bands at 614 k-points): 13 s on 16 vCPUs (AMD EPYC).", "r²SCAN single point with density of states (6 atoms, 225 k-points, 1,800-point k-mesh for the density of states): 10 s on 16 vCPUs (AMD EPYC).", "r²SCAN+SOC single point with density of states (6 atoms, 225 k-points, 1,800-point k-mesh for the density of states): 30 s on 16 vCPUs (AMD EPYC).", "Together these used 23 vCPU-minutes."]}}